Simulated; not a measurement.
{"material": "amorphous Sb₅₃Te₂₇Se₂₀", "family": "selector and phase-change alloys", "design": {"base": "Sb", "second": "Te", "second_percent": 27, "third": "Se", "third_percent": 20, "fourth": null, "fourth_percent": 0}, "nominal_atomic_percent": {"Sb": 53.0, "Se": 20.0, "Te": 27.0}, "method": "One cell of this glass, which learned potentials quenched from the melt and DFT then relaxed. One cell's values scatter about the glass's. The melts were cooled under a load, which was chosen to bring six trial glasses near their measured densities. So fast a quench leaves more disorder than a real glass has, and the composition may really crystallise or unmix. VASP then calculated the cells in r²SCAN+rVV10 at one k-point, without spin. A cell counts as relaxed if no force is over 0.15 eV/Å. A learned potential proposes how the ions follow a strain or a field, and directions in which it slides are pinned. That can leave one cell's modulus a fifth too high. The moduli are Voigt's averages, an upper bound. Neighbours are counted within 0.4 Å of the sum of their covalent radii but not across four-membered rings, and their means are over the atoms. The mean bond length averages each kind of bond's median. The formation energy is from the elements' crystals and molecules, whose runs had their own cutoff and k-meshes, with no correction. The electrons' responses are plain r²SCAN's. The spectrum is of independent electrons on a finer mesh, with the empty bands raised by HSE06's shift. Tauc's line is fitted where α is 100,000 to 400,000 per cm. The index is at 1550 nm, from that spectrum alone. The index leaves out the defects' absorption, below the Tauc gap or under 0.25 eV in r²SCAN. A nearly gapless cell's index can be a fifth from the others'.", "check_against_measurements": {"summary": "Against measurements on chalcogenide films and glasses, this method's mean error, and its root-mean-square error in a change, were: density 3% low and 4% (32 cases, and 1 with no value); Young's modulus 14% low and 20% (32 cases); index 7% high and 11% (18 cases); dielectric constant κ 4% high and 24% (8 cases, and 2 with no value); Tauc gap 22% low and 29% (27 cases). Over amorphous materials of all sorts, they were 1% high and 2% for 50 bond lengths, and 1% high and 13% for 53 coordination numbers. Between like materials the Tauc gap did no better than predicting no change. There were too few cases to judge dielectric constant κ. No formation energy or thermal conductivity was compared.", "properties": {"density": {"bar": "met", "least_change_taken_as_resolved": "10%"}, "Young's modulus": {"bar": "missed, with an error in a change of 20%, against a bar of 13% and 44% for predicting no change", "least_change_taken_as_resolved": "22%"}, "refractive index": {"bar": "missed, with an error in a change of 11%, against a bar of 3.5% and 22% for predicting no change", "least_change_taken_as_resolved": "13%"}, "mean bond length": {"bar": "missed, with an error in a change of 2.7% among films, against a bar of 2% and 22% for predicting no change", "least_change_taken_as_resolved": "4%"}, "mean coordination number": {"bar": "missed, with an error in a change of 13% (15% among films), against a bar of 10% and 69% for predicting no change", "least_change_taken_as_resolved": "17%"}}, "failed": {"Tauc gap, between like materials": "an error in a change of 29%, against a bar of 9% and 24% for predicting no change"}}, "atoms_in_the_cell": {"Sb": 52, "Se": 20, "Te": 27}, "density_g_per_cm3": 5.816, "youngs_modulus_gpa": 23.865, "mean_coordination": 2.788, "mean_bond_length_angstrom": 2.835, "formation_energy_ev_per_atom": -0.031, "bulk_modulus_gpa": 17.861, "shear_modulus_gpa": 9.342, "failures": [], "structure_from_the_learned_potential": {"cubic_cell_side_angstrom": 14.614, "positions_angstrom": {"Sb": [[5.923, 11.368, 0.618], [5.55, 4.075, 3.93], [7.813, 10.304, 10.225], [7.854, 12.316, 13.331], [3.324, 7.145, 2.43], [13.132, 12.654, 6.037], [3.969, 0.149, 2.81], [9.901, 10.765, 0.013], [1.642, 7.22, 12.174], [0.539, 8.148, 8.46], [8.173, 1.696, 8.701], [12.225, 0.298, 11.749], [10.91, 14.529, 2.184], [12.983, 0.217, 4.174], [6.034, 1.132, 13.193], [0.838, 3.034, 11.849], [11.983, 8.657, 5.442], [4.072, 6.077, 10.906], [9.642, 5.679, 3.669], [4.345, 7.949, 6.925], [1.222, 13.71, 6.13], [7.483, 6.482, 9.572], [13.725, 6.097, 2.784], [13.925, 10.853, 12.328], [8.875, 13.916, 5.655], [7.068, 9.78, 3.986], [4.04, 11.71, 6.512], [0.007, 0.76, 8.675], [5.037, 4.026, 7.218], [14.086, 10.447, 4.483], [3.201, 12.147, 12.369], [13.396, 4.628, 7.195], [1.921, 9.542, 10.544], [7.626, 4.573, 0.289], [10.072, 3.722, 1.619], [8.803, 1.638, 3.171], [8.787, 8.604, 8.1], [10.633, 8.656, 12.502], [3.516, 4.715, 0.146], [3.188, 8.632, 14.212], [11.217, 7.67, 9.452], [10.533, 13.065, 9.108], [5.431, 2.872, 1.306], [4.296, 0.153, 9.142], [13.173, 2.318, 0.496], [1.4, 1.937, 5.333], [10.793, 5.894, 7.156], [14.593, 13.869, 1.97], [9.923, 3.093, 5.456], [11.85, 4.677, 12.283], [10.285, 11.759, 2.809], [11.358, 7.853, 2.683]], "Se": [[12.913, 11.177, 2.275], [8.106, 0.058, 14.388], [7.876, 8.391, 11.974], [6.691, 6.042, 7.036], [1.693, 2.621, 7.927], [0.958, 8.103, 2.041], [2.263, 9.773, 6.576], [12.94, 2.373, 9.859], [3.398, 3.346, 12.541], [13.28, 8.595, 13.313], [6.214, 10.24, 6.727], [4.9, 10.15, 12.814], [10.255, 11.071, 10.792], [9.721, 0.078, 10.96], [3.738, 12.147, 9.039], [7.332, 2.393, 6.337], [5.878, 14.002, 11.119], [11.057, 2.393, 13.49], [0.17, 1.048, 13.441], [13.088, 13.121, 9.912]], "Te": [[14.199, 4.821, 14.035], [5.711, 3.042, 9.752], [10.926, 0.887, 7.053], [12.59, 3.654, 4.226], [6.961, 12.543, 3.252], [2.001, 12.608, 3.573], [10.37, 6.318, 14.104], [4.68, 8.721, 9.704], [14.414, 6.84, 5.561], [4.066, 13.804, 14.468], [14.047, 5.89, 9.878], [2.794, 5.763, 8.202], [2.958, 5.22, 4.49], [4.293, 9.668, 3.362], [7.733, 9.053, 1.03], [7.887, 3.39, 12.384], [6.912, 6.461, 3.094], [1.343, 11.167, 14.309], [1.687, 1.713, 2.148], [9.707, 4.569, 9.482], [10.041, 11.285, 5.863], [12.851, 9.81, 8.668], [1.911, 0.327, 10.793], [7.36, 13.542, 8.034], [5.362, 6.603, 13.704], [12.201, 12.686, 13.815], [4.15, 1.216, 5.446]]}}, "structure_relaxed_by_dft": {"cubic_cell_side_angstrom": 14.8, "positions_angstrom": {"Sb": [[6.017, 11.52, 0.57], [5.679, 4.139, 3.927], [7.93, 10.367, 10.328], [7.989, 12.465, 13.443], [3.723, 7.302, 2.332], [13.328, 12.873, 6.168], [3.876, 0.42, 2.772], [9.986, 10.921, 0.068], [1.545, 7.432, 12.303], [0.532, 8.184, 8.62], [8.153, 1.767, 8.905], [12.348, 0.377, 11.895], [10.957, 14.668, 2.309], [13.116, 0.148, 4.222], [6.2, 1.137, 13.377], [0.866, 2.876, 12.09], [12.273, 8.694, 5.29], [3.673, 6.014, 10.805], [10.341, 5.746, 3.705], [4.418, 8.196, 6.905], [1.268, 13.871, 6.179], [7.625, 6.485, 9.573], [14.425, 6.249, 2.722], [14.114, 11.153, 12.672], [8.78, 14.206, 5.919], [7.242, 9.575, 3.744], [4.204, 11.927, 6.754], [14.8, 0.689, 8.837], [5.076, 4.133, 7.251], [14.317, 10.659, 4.564], [3.263, 12.301, 12.649], [13.609, 4.75, 7.203], [2.049, 9.67, 10.602], [7.764, 4.735, 0.231], [10.18, 3.775, 1.605], [8.889, 1.691, 3.198], [8.947, 8.676, 8.205], [10.691, 8.891, 12.725], [3.567, 4.649, 0.065], [3.403, 8.653, 14.217], [11.368, 7.778, 9.544], [10.607, 13.298, 9.317], [5.583, 2.922, 1.259], [4.22, 0.245, 9.426], [13.266, 2.398, 0.519], [1.353, 1.957, 5.524], [10.984, 5.976, 7.273], [14.619, 13.793, 2.023], [9.825, 3.147, 5.536], [11.942, 4.85, 12.479], [10.157, 11.94, 3.034], [11.965, 7.9, 2.482]], "Se": [[13.274, 11.375, 2.293], [8.245, 14.784, 14.586], [7.965, 8.466, 12.092], [6.817, 6.104, 7.055], [1.762, 2.513, 8.158], [1.23, 8.259, 2.152], [2.386, 9.987, 6.778], [13.174, 2.333, 10.034], [3.397, 3.04, 12.837], [13.332, 8.911, 13.591], [6.235, 10.355, 7.016], [5.031, 10.313, 12.916], [10.388, 11.145, 10.86], [9.816, 0.167, 11.136], [3.577, 12.437, 9.216], [7.353, 2.292, 6.456], [5.836, 14.155, 11.328], [11.207, 2.51, 13.578], [0.038, 0.976, 13.715], [13.137, 13.268, 10.1]], "Te": [[14.302, 4.846, 14.276], [5.741, 3.22, 9.852], [10.881, 0.984, 7.163], [12.568, 3.897, 4.336], [7.255, 12.505, 3.198], [2.025, 12.868, 3.615], [10.497, 6.49, 14.365], [4.668, 8.599, 9.832], [14.624, 7.019, 5.623], [4.218, 13.981, 14.729], [14.301, 5.894, 10.022], [2.74, 5.837, 7.935], [3.061, 5.224, 4.174], [4.434, 9.722, 3.623], [7.695, 9.08, 0.928], [8.06, 3.409, 12.552], [7.007, 6.427, 2.986], [1.462, 11.244, 14.596], [1.555, 1.836, 2.237], [9.852, 4.616, 9.559], [10.135, 11.704, 6.012], [13.081, 9.902, 8.76], [1.791, 0.207, 11.082], [7.354, 13.753, 8.334], [5.316, 6.491, 13.47], [12.255, 12.846, 14.066], [4.093, 1.316, 5.489]]}}, "run_times": ["melt and quench on a learned NEP in LAMMPS, and an anneal on PET-MAD-S 1.6, 6 runs (99 to 101 atoms): 633 to 1,307 s each on 4 vCPUs (AMD EPYC, Intel Xeon).", "r²SCAN+rVV10 relaxation in VASP, 5 runs (99 to 101 atoms): 959 to 1,701 s each on 16 vCPUs (AMD EPYC, Intel Xeon).", "r²SCAN response to a field in VASP, with no result: 10,571 s on 16 vCPUs (AMD EPYC).", "r²SCAN+rVV10 elastic constants in VASP, 5 runs (99 to 101 atoms): 971 to 2,050 s each on 16 vCPUs (AMD EPYC, Intel Xeon).", "HSE06 levels in VASP, 3 runs (99 to 101 atoms): 219 to 357 s each on 16 vCPUs (AMD EPYC).", "r²SCAN optical spectrum in VASP, 3 runs (99 to 101 atoms): 488 to 1,097 s each on 16 vCPUs (AMD EPYC).", "r²SCAN response to a field in VASP, 2 runs (99 to 101 atoms): 2,502 to 8,243 s each on 16 vCPUs (AMD EPYC, Intel Xeon).", "r²SCAN+rVV10 force constants in VASP, 2 runs (99 to 101 atoms): 658 to 835 s each on 16 vCPUs (Intel Xeon)."]}